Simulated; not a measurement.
{"subject": "Segregation of P in place of Co to the coincidence interface of Si-terminated CoSi2(111) with two sheets of graphene", "series": ["Guests in place of Co at the coincidence interface of Si-terminated CoSi2(111) with two sheets of graphene, in which the guest changes", "P in place of Co at the interfaces of CoSi2 (fluorite), in which the other material or the faces that meet changes"], "method": "Plane-wave PAW r²SCAN+rVV10, at a cutoff of 510 eV, with no spin–orbit coupling, zero-point energy or entropy. The periodic cell has 192 sites and one guest for every 1.10 nm² of the interface, 11.3 Å from its images. Its size is fixed, and its second interface, whose atoms are held, is 13.9 Å away across the CoSi2. The learned potential PET-MAD proposed forms at the interface from 21 starts. r²SCAN+rVV10 relaxed 1 of those forms, mostly the likeliest to be lowest. The perfect crystal, in a cell of 96 sites, was searched likewise. Throughout, the perfect crystal included, the guest replaces one Co atom. It may prefer another sort of site, which isn't compared here. A guest beside a vacancy wasn't tried, and a large one may lie lower there. Nor was it tried on the sites of the C or inside that, where it may lie lower. Relaxations ran to 0.015 eV/Å, looser than the program's default, on 4 k-points with a Gaussian smearing of 0.25 eV. Each energy is a single point on 27 k-points, at a smearing of 0.15 eV, with a search for lower electronic states, extrapolated to no smearing. In those the program solves a few k-points and interpolates to the rest, which isn't its default, and the search's trials take a coarser mesh. The other cells' meshes are about as dense. The other methods are such single points on r²SCAN+rVV10's lowest structures, scaled to their own volume of CoSi2: rev-vdW-DF2 (390 eV, lengths × 1.0081) and RPBE+D4 (390 eV, lengths × 0.994). Neighbours are an element's atoms up to 1.25 times as far as its nearest. A segregation energy is a form's energy less that of the guest's lowest form in the perfect crystal, so a negative one means that the interface binds it. Whether the guest would dissolve or precipitate isn't tested.", "known_errors": "In our tests on 6 cases at interfaces, twice the area moved the lowest segregation energy by 0.04 eV on average (8% of the mean size, and at most 0.11 eV), and the change in the work of separation by 0.07 eV on average (8% of the mean size, and at most 0.18 eV). Harder searches on other potentials found a form over 0.05 eV lower, in the bulk or at the interface, in none of 20 random cases, and on the faces in 4 of 20. None of those tests had a compound wire or SiO2. ", "lab_check": "Too few measurements could be compared to pass or fail our segregation energies at interfaces. Against the only one, a loosely measured enthalpy at Al's interface with Al₂O₃, r²SCAN bound the guest too weakly, by 57% of the measured size.", "clean_interface": {"method": "r²SCAN+rVV10", "surface_cells_of_wire_and_partner": [3, 7], "angle_between_their_shortest_lattice_vectors_deg": 10.9, "wire_strain_percent": 0, "partner_principal_strains_percent": [0.1, 0.1], "wire_thickness_A": 13.9, "partner_thickness_A": 6.7, "wire_atoms_in_a_full_layer": 27, "wire_atoms_added_at_the_interface": 0, "wires_outer_layers": [{"atoms": 27, "spacing_from_the_partners_first_layer_A": 4.1}], "pairs_across_the_interface": {"Co-C": {"shortest_A": 4.15}, "Si-C": {"shortest_A": 3.4}}, "a_layer_of_the_wire": "It has 3 planes, over which its values are means. The outermost plane is 3.41 Å from the partner's first layer.", "work_of_separation_J_m2": 0.4, "work_of_parting_one_layer_within_the_wire_J_m2": 3.67, "found_by": "learned potentials' searches over translations and the number of the wire's formula units, with the lowest forms relaxed in r²SCAN+rVV10. The orientation and termination were chosen, and the interface was kept sharp."}, "in_the_perfect_crystal": [{"form": "in place of Co", "r²SCAN+rVV10": {"site_without_the_guest": {"neighbours": "8 Si at a mean 2.30 Å", "Voronoi_volume_A3": 10.5}, "guest_to_neighbours_A": {"Si": [2.45, 2.45, 2.45, 2.45, 2.45, 2.45, 2.45, 2.45]}, "guest_Voronoi_volume_A3": 12.7, "largest_move_of_the_host_A": 0.15, "guest_Bader_charge_e": -1.71}}], "at_the_interface": [{"form": "in place of Co, 2.4 Å from the plane", "such_places_per_nm2": 8.2, "r²SCAN+rVV10": {"site_without_the_guest": {"neighbours": "7 Si at a mean 2.28 Å", "Voronoi_volume_A3": 12.6}, "guest_off_that_site_A": 0.42, "guest_to_neighbours_A": {"Si": [2.38, 2.38, 2.38, 2.54, 2.54, 2.54, 2.79]}, "guest_Voronoi_volume_A3": 16.3, "largest_move_of_the_host_A": 0.23, "guest_Bader_charge_e": -1.36, "segregation_energy_eV": -1.39}}], "lowest_form": {"segregation_energy_eV": {"r²SCAN+rVV10": -1.39, "rev-vdW-DF2": -1.31, "RPBE+D4": -1.43}, "agreement": "The methods agree on the sign. In r²SCAN+rVV10, rev-vdW-DF2 and RPBE+D4 the interface binds the guest. They span 0.12 eV, or 8% of the largest."}, "cohesion": {"method": "The cell is parted between its two materials by 13 Å of vacuum, with a dipole correction, and relaxed. The change in the work of separation is the guest's energy on the faces less that in its lowest form at the interface (Rice and Wang's measure), so a positive one strengthens it and a negative one embrittles it. This is ideal brittle parting, with no plasticity, and it matters only as far as the guest gathers there. r²SCAN+rVV10 relaxed 2 of the potential's forms on the faces. The two materials stay joined at the cell's second interface.", "lab_check": "This sort missed its lab check, of the sign of a guest's effect on adhesion. With the guest in the lowest form that counted on either face, r²SCAN (in some cases r²SCAN+rVV10) had the right sign in 12 of 13 cases where it lowers a measured adhesion, and in 6 of 11 where it raises one (3 of 11 before we found values on oxides' faces unsound, and stopped counting them). With the guest kept on the wire's face those were 9 of 13 and 9 of 11. Most of the measurements are loose, and a bare face can be far more reactive than a real one.", "with_the_guest_on_the_face_of_the_wire": {"form": "in place of Co, 0.2 Å beneath the outermost plane of the face of CoSi2", "r²SCAN+rVV10": {"site_without_the_guest": {"neighbours": "7 Si at a mean 2.28 Å"}, "guest_off_that_site_A": 0.41, "guest_to_neighbours_A": {"Si": [2.38, 2.39, 2.39, 2.53, 2.53, 2.53, 2.79]}, "largest_move_of_the_host_A": 0.23, "guest_Bader_charge_e": -1.35, "change_in_work_function_eV": -0.2, "segregation_energy_eV": -1.37}, "change_in_work_of_separation_eV_per_guest": {"r²SCAN+rVV10": 0.02, "rev-vdW-DF2": 0.04, "RPBE+D4": 0.09}, "at_this_coverage": {"r²SCAN+rVV10": {"J_m2": 0.0, "percent_of_the_clean_work": 0.7}}, "agreement": "In RPBE+D4 it raises the work of this parting, which may not be the easiest. In r²SCAN+rVV10 and rev-vdW-DF2 the value is within 0.05 eV of zero. They span 0.07 eV, or 78% of the largest."}, "with_the_guest_on_the_face_of_the_other_material": "No form there counted, so there's no value, though that parting may be the easier one."}, "structure": {"about": "The lowest form at the interface, relaxed in r²SCAN+rVV10, in Å, from the guest outwards. The interface is normal to z.", "cell": [[5.63, 9.751, 0.0], [-11.259, 0.0, 0.0], [0.0, 0.0, 20.642]], "atoms": "P 0.00 0.00 0.00; Si -2.03 -1.17 0.37; Si 2.04 -1.17 0.36; Si 0.00 2.35 0.36; Si -1.94 1.12 -1.20; Si 0.00 -2.24 -1.20; Si 1.94 1.12 -1.20; Si 0.00 0.00 -2.79; C 0.80 -0.14 3.65; Co -1.85 -3.23 -0.41; Co -3.72 0.01 -0.41; Co -1.87 3.22 -0.41; Co 1.86 -3.23 -0.41; Co 1.87 3.22 -0.41; Co 3.73 0.01 -0.42; C -0.27 0.79 3.66; C 0.53 -1.54 3.65; C -1.61 0.32 3.65; Co 0.00 -2.13 -3.44; Co -1.85 1.07 -3.44; Co 1.85 1.07 -3.44; C -0.81 -2.00 3.65; C -1.88 -1.07 3.64; C 2.14 0.32 3.65; C -0.01 2.18 3.66; Si 0.00 -4.38 0.21; Si -3.79 2.19 0.21; Si 3.80 2.20 0.22; Si -3.77 -2.18 -1.21; Si 3.77 -2.18 -1.21; Si 0.00 4.36 -1.21; Si -1.88 -3.26 -2.72; Si 1.89 -3.26 -2.71; Si -3.76 0.00 -2.72; Si -1.88 3.26 -2.71; Si 3.77 0.00 -2.72; Si 1.88 3.27 -2.71; C 1.60 -2.46 3.65; C 2.41 1.72 3.65; C -2.69 1.25 3.64; C 1.34 2.64 3.66; Si -1.88 -1.08 -4.26; Si 1.89 -1.08 -4.26; Si 0.00 2.18 -4.26; C 3.21 -0.61 3.65; C -1.08 3.11 3.65; C -1.08 -3.39 3.65; C 2.94 -2.00 3.65; C -3.22 -1.54 3.64; C -2.42 2.64 3.65; C 1.33 -3.86 3.64; C -4.03 0.79 3.64; Co -3.75 -2.16 -3.49; Co 3.75 -2.16 -3.49; Co 0.00 4.33 -3.49; C -0.01 -4.32 3.64; C 3.75 2.18 3.63; C -4.30 -0.61 3.65; C 1.60 4.04 3.65; Si -3.75 -4.33 0.21; Si -5.63 -1.07 0.21; C -2.42 -3.86 3.64; C -3.49 -2.93 3.64; C 4.55 -0.14 3.65; C -0.81 4.50 3.64; Si 3.74 4.34 -1.19; Si 5.63 1.07 -1.19; Si 0.00 -4.31 -4.22; Si -3.74 2.16 -4.22; Si 3.74 2.16 -4.22; Si 0.01 -2.15 -5.76; Si -1.87 1.09 -5.76; Si 1.88 1.09 -5.76; C 4.82 1.25 3.64; C -3.49 3.57 3.64; C 2.41 -4.79 3.64; C 4.02 3.57 3.64; C 2.94 4.50 3.64; Co -5.63 -3.25 -0.45; Co 5.63 3.25 -0.43; Co 5.63 1.08 -3.49; Co 3.75 4.34 -3.49; C -5.64 -1.07 3.65; Co -1.87 -1.07 -6.54; Co 1.88 -1.07 -6.54; Co 0.01 2.17 -6.53; C -4.83 -3.39 3.64; C -0.26 0.79 6.98; C -0.53 -0.61 6.99; Si 5.63 3.25 -2.72; Si -5.63 -3.25 -2.73; Si -5.63 -1.08 -4.24; Si -3.75 -4.33 -4.24; C 0.54 -1.53 6.99; C 1.08 1.25 6.99; Si -3.75 -2.16 -5.80; Si 3.76 -2.15 -5.79; Si 0.01 4.34 -5.80; Si 0.00 0.01 -7.31; C -1.87 -1.07 6.99; C -1.33 1.71 6.99; C 2.15 0.32 6.99; C 1.88 -1.07 6.99; C 6.16 1.71 3.64; C -5.90 -2.46 3.65; C 0.27 -2.93 6.99; C -2.94 -0.14 6.99; C 1.35 2.64 6.98; C -2.67 1.25 6.99; C 5.36 4.04 3.64; C -2.14 -2.46 6.99; C -1.07 3.11 6.98; Co 0.01 -4.31 -6.52; Co -3.74 2.17 -6.52; Co 3.75 2.17 -6.52; C -1.07 -3.39 6.98; C 2.95 -2.00 6.99; C 0.27 3.57 6.99; C 3.49 0.79 6.99; C -5.10 -4.79 3.64; C 6.43 3.11 3.64; C 1.35 -3.86 6.98; C 2.69 3.11 6.99; Si 5.64 1.09 -5.79; Si 3.76 4.34 -5.79; Si -1.87 -3.23 -7.31; Si 1.88 -3.24 -7.31; Si -3.74 0.01 -7.31; Si 3.75 0.01 -7.31; Si -1.87 3.26 -7.31; C -4.28 -0.61 6.98; Si 1.88 3.26 -7.31; C 2.69 -3.39 6.99; C -3.75 2.18 6.99; C 3.76 2.18 6.99; C -3.48 -2.93 6.99; C 4.56 -0.14 6.98; C 4.30 -1.54 6.99; C -2.14 4.04 6.99; C -1.33 -4.79 6.99; C -4.55 -2.00 6.99; C -3.48 3.57 6.99; C -7.24 -2.93 3.64; Si -7.51 -4.33 0.22; Co -3.75 -4.32 -6.54; Co -5.62 -1.07 -6.53; Si 7.52 4.34 -1.19; C -5.36 0.32 6.99; C 2.96 4.50 6.99; C -3.75 -4.32 6.99; C 5.10 2.64 6.99; Si -1.87 -1.07 -8.83; Si 1.88 -1.07 -8.83; Si 0.01 2.18 -8.83; Co 7.51 4.34 -3.49; C -7.51 -4.32 3.64; C -5.89 -2.46 6.98; C 6.17 1.72 6.99; Co 0.00 0.01 -9.59; Si -7.50 -4.33 -4.24; C 5.37 4.04 6.98; Si -5.62 -3.24 -7.31; Si 5.63 3.26 -7.30; Si 0.01 -4.32 -8.83; Si -3.75 2.18 -8.83; Si 3.76 2.18 -8.83; C -5.09 -4.78 6.99; C -6.16 -3.86 6.99; Co -1.87 -3.24 -9.59; Co -3.75 0.01 -9.59; Co 1.88 -3.24 -9.59; Co -1.87 3.26 -9.59; Co 3.76 0.01 -9.59; Co 1.88 3.26 -9.59; Si 7.51 4.34 -5.79; Si 0.01 -2.15 -10.25; Si -1.87 1.10 -10.25; Si 1.88 1.09 -10.25; Si -3.75 -4.32 -8.83; Si -5.62 -1.07 -8.83; C 6.71 4.50 6.99; Co -7.50 -4.32 -6.53; Si -3.75 -2.16 -10.25; C -7.50 -4.32 6.99; Si 3.76 -2.15 -10.25; Si 0.01 4.35 -10.25; Co -5.62 -3.24 -9.59; Co 5.63 3.26 -9.59; Si 5.64 1.10 -10.25; Si 3.76 4.35 -10.25; Si -7.50 -4.32 -8.83; Si 7.51 4.34 -10.25"}, "run_times": ["r²SCAN+rVV10 stresses of the perfect crystal, for its lattice, in the DFT code (3 atoms): 8 s on 16 vCPUs (AMD EPYC).", "relaxations with the learned potential PET-MAD, which propose the guest's sites, 3 runs (96 to 192 atoms): 61 to 291 s each on 16 vCPUs (AMD EPYC, Intel Xeon).", "r²SCAN+rVV10 relaxation, 9 runs (96 to 192 atoms): 77 to 3,690 s each on 8 vCPUs (AMD EPYC, Intel Xeon).", "r²SCAN+rVV10 single point, with a search for lower electronic states, in the DFT code, 2 runs (96 atoms): 487 to 682 s each on 8 vCPUs (Intel Xeon).", "rev-vdW-DF2 stresses of the perfect crystal, for its lattice, in the DFT code (3 atoms): 11 s on 16 vCPUs (AMD EPYC).", "rev-vdW-DF2 single point, with a search for lower electronic states, in the DFT code, 2 runs (96 atoms): 289 to 304 s each on 8 vCPUs (AMD EPYC).", "RPBE+D4 stresses of the perfect crystal, for its lattice, in the DFT code (3 atoms): 8 s on 16 vCPUs (AMD EPYC).", "RPBE+D4 single point, with a search for lower electronic states, in the DFT code, 2 runs (96 atoms): 206 to 345 s each on 8 vCPUs (AMD EPYC, Intel Xeon).", "r²SCAN+rVV10 single point, with a search for lower electronic states, in the DFT code, 2 runs (192 atoms): 673 to 1,040 s each on 16 vCPUs (AMD EPYC, Intel Xeon).", "rev-vdW-DF2 single point, with a search for lower electronic states, in the DFT code, 2 runs (192 atoms): 26 to 31 s each on one H100.", "rev-vdW-DF2 single point, with a search for lower electronic states, in the DFT code, 2 runs (192 atoms): 21 to 27 s each on one H200.", "RPBE+D4 single point, with a search for lower electronic states, in the DFT code, 2 runs (192 atoms): 20 to 41 s each on one H100.", "RPBE+D4 single point, with a search for lower electronic states, in the DFT code, 2 runs (192 atoms): 22 to 26 s each on one H200.", "r²SCAN+rVV10 single point, with a search for lower electronic states, in the DFT code (192 atoms): 79 s on one H200.", "r²SCAN+rVV10 single point, with a search for lower electronic states, in the DFT code (192 atoms): 73 s on one H100."]}